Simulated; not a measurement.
{"subject": "Segregation of P to the coincidence interface of Mo(110) with O-terminated α-quartz SiO2(0001)", "series": ["Guests at the coincidence interface of Mo(110) with O-terminated α-quartz SiO2(0001), in which the guest changes", "P at the interfaces of Mo (bcc), in which the other material or the faces that meet changes"], "method": "Plane-wave PAW r²SCAN, at a cutoff of 540 eV, with no spin–orbit coupling, zero-point energy or entropy. The periodic cell has 203 sites and one guest for every 1.19 nm² of the interface, 9.5 Å from its images. Its size is fixed, and its second interface, whose atoms are held, is 12.6 Å away across the Mo. The learned potential PET-MAD proposed forms at the interface from 114 starts. r²SCAN relaxed 7 of those forms, mostly the likeliest to be lowest. The perfect crystal, in a cell of 128 sites, was searched likewise. The starts had the guest both on sites and in holes, and an atom that it replaces goes to the perfect crystal. A guest beside a vacancy wasn't tried, and a large one may lie lower there. Nor was it tried on the sites of the SiO2 or inside that, where it may lie lower. Relaxations ran to 0.015 eV/Å, looser than the program's default, on 3 k-points with a Gaussian smearing of 0.25 eV. Each energy is a single point on 20 k-points, at a smearing of 0.15 eV, with a search for lower electronic states, extrapolated to no smearing. In those the program solves a few k-points and interpolates to the rest, which isn't its default, and the search's trials take a coarser mesh. The other cells' meshes are about as dense. The other methods are such single points on r²SCAN's lowest structures, scaled to their own volume of Mo: PBEsol (510 eV, lengths × 0.9932) and RPBE (510 eV, lengths × 1.008). Neighbours are an element's atoms up to 1.25 times as far as its nearest. A segregation energy is a form's energy less that of the guest's lowest form in the perfect crystal, so a negative one means that the interface binds it. Whether the guest would dissolve or precipitate isn't tested.", "known_errors": "In our tests on 6 cases at interfaces, twice the area moved the lowest segregation energy by 0.04 eV on average (8% of the mean size, and at most 0.11 eV), and the change in the work of separation by 0.07 eV on average (8% of the mean size, and at most 0.18 eV). Harder searches on other potentials found a form over 0.05 eV lower, in the bulk or at the interface, in none of 20 random cases, and on the faces in 4 of 20. None of those tests had a compound wire or SiO2. ", "lab_check": "Too few measurements could be compared to pass or fail our segregation energies at interfaces. Against the only one, a loosely measured enthalpy at Al's interface with Al₂O₃, r²SCAN bound the guest too weakly, by 57% of the measured size.", "clean_interface": {"method": "r²SCAN", "surface_cells_of_wire_and_partner": [17, 6], "angle_between_their_shortest_lattice_vectors_deg": 4.7, "wire_strain_percent": 0, "partner_principal_strains_percent": [-0.9, -4.3], "wire_thickness_A": 12.6, "partner_thickness_A": 11.2, "wire_atoms_in_a_full_layer": 17, "wire_atoms_added_at_the_interface": -1, "wires_outer_layers": [{"atoms": 16, "spacing_from_the_partners_first_layer_A": 1.59}], "pairs_across_the_interface": {"Mo-O": {"shortest_A": 2.06, "within_2.64_A": {"pairs_per_nm2": 23.5, "mean_A": 2.2}}, "Mo-Si": {"shortest_A": 2.78, "within_3.18_A": {"pairs_per_nm2": 8.4, "mean_A": 3.01}}}, "parted_face": "The faces keep the interface's own arrangement or number of atoms, so they aren't both perfect.", "work_of_adhesion_against_a_perfect_face_J_m2": 6.02, "work_of_parting_one_layer_within_the_wire_J_m2": 5.9, "bonds_that_the_partners_bare_face_formed_A": {"O-O": [1.44, 1.45, 1.61, 1.62]}, "partner": "Every layer of it has distorted, by 0.21 to 0.85 Å.", "found_by": "learned potentials' searches over translations and the number of the wire's atoms, with the lowest forms relaxed in r²SCAN. The orientation and termination were chosen, and the interface was kept sharp."}, "in_the_perfect_crystal": [{"form": "in place of Mo", "r²SCAN": {"site_without_the_guest": {"neighbours": "14 Mo at a mean 2.91 Å", "Voronoi_volume_A3": 15.6}, "guest_to_neighbours_A": {"Mo": [2.72, 2.72, 2.72, 2.72, 2.72, 2.72, 2.72, 2.72, 3.14, 3.14, 3.14, 3.14, 3.14, 3.14]}, "guest_Voronoi_volume_A3": 15.5, "largest_move_of_the_host_A": 0.01, "guest_Bader_charge_e": -1.03}}], "at_the_interface": [{"form": "interstitial, 1.1 Å from the plane", "such_places_per_nm2": 0.84, "r²SCAN": {"nearest_site_of_the_clean_cell_A": 2.38, "guest_to_neighbours_A": {"Mo": [2.48, 2.5, 2.65, 2.66, 2.77, 2.8, 2.95, 3.0, 3.01, 3.02], "O": [3.27, 3.3, 3.31, 3.31, 3.33, 3.39, 3.48]}, "guest_Voronoi_volume_A3": 16.2, "largest_move_of_the_host_A": 0.18, "guest_Bader_charge_e": -0.89, "segregation_energy_eV": -1.5}}, {"form": "in place of Mo, 0.7 Å from the plane (the tightest site)", "such_places_per_nm2": 0.84, "r²SCAN": {"site_without_the_guest": {"neighbours": "3 O at a mean 2.34 Å, 7 Mo at a mean 2.78 Å and 1 Si at a mean 2.90 Å", "Voronoi_volume_A3": 14.2}, "guest_off_that_site_A": 0.58, "guest_to_neighbours_A": {"Mo": [2.39, 2.42, 2.54, 2.57, 2.61, 2.69, 2.85, 2.86], "O": [2.81, 2.94, 3.14]}, "guest_Voronoi_volume_A3": 14.6, "largest_move_of_the_host_A": 0.64, "guest_Bader_charge_e": -0.91, "segregation_energy_eV": -1.32}}, {"form": "in place of Mo, 0.7 Å from the plane", "such_places_per_nm2": 0.84, "r²SCAN": {"site_without_the_guest": {"neighbours": "3 O at a mean 2.34 Å, 7 Mo at a mean 2.79 Å and 1 Si at a mean 2.95 Å", "Voronoi_volume_A3": 14.3}, "guest_off_that_site_A": 0.54, "guest_to_neighbours_A": {"Mo": [2.41, 2.46, 2.49, 2.56, 2.64, 2.79, 2.79, 2.95], "O": [2.88, 3.01, 3.15]}, "guest_Voronoi_volume_A3": 15.0, "largest_move_of_the_host_A": 0.49, "guest_Bader_charge_e": -0.92, "segregation_energy_eV": -1.31}}, {"form": "in place of Mo, 0.9 Å from the plane", "such_places_per_nm2": 0.84, "r²SCAN": {"site_without_the_guest": {"neighbours": "1 O at a mean 2.09 Å and 10 Mo at a mean 2.84 Å", "Voronoi_volume_A3": 15.6}, "guest_to_neighbours_A": {"Mo": [2.51, 2.51, 2.54, 2.56, 2.59, 2.8, 2.86, 3.09, 3.12, 3.13], "O": [3.2, 3.2, 3.56, 3.7, 3.82]}, "guest_Voronoi_volume_A3": 16.9, "largest_move_of_the_host_A": 1.04, "guest_Bader_charge_e": -0.96, "segregation_energy_eV": -1.21}}, {"form": "in place of Mo, 1.2 Å from the plane", "such_places_per_nm2": 0.84, "r²SCAN": {"site_without_the_guest": {"neighbours": "1 O at a mean 2.12 Å and 10 Mo at a mean 2.86 Å", "Voronoi_volume_A3": 15.0}, "guest_off_that_site_A": 0.61, "guest_to_neighbours_A": {"Mo": [2.42, 2.43, 2.44, 2.46, 2.51], "O": [2.82, 3.07, 3.09, 3.4], "Si": [3.32]}, "guest_Voronoi_volume_A3": 15.4, "largest_move_of_the_host_A": 0.31, "guest_Bader_charge_e": -0.86, "segregation_energy_eV": -1.11}}, {"form": "in place of Mo, 1.2 Å from the plane", "such_places_per_nm2": 0.84, "r²SCAN": {"site_without_the_guest": {"neighbours": "2 O at a mean 2.24 Å and 6 Mo at a mean 2.77 Å", "Voronoi_volume_A3": 15.3}, "guest_off_that_site_A": 0.73, "guest_to_neighbours_A": {"Mo": [2.43, 2.46, 2.47, 2.5, 2.53], "O": [2.87, 2.93, 3.14]}, "guest_Voronoi_volume_A3": 15.8, "largest_move_of_the_host_A": 0.53, "guest_Bader_charge_e": -0.86, "segregation_energy_eV": -1.05}}, {"form": "in place of Mo, 2.9 Å from the plane (the roomiest site)", "such_places_per_nm2": 0.84, "r²SCAN": {"site_without_the_guest": {"neighbours": "13 Mo at a mean 2.93 Å", "Voronoi_volume_A3": 17.5}, "guest_to_neighbours_A": {"Mo": [2.61, 2.67, 2.7, 2.73, 2.73, 2.74, 2.75, 3.05, 3.07, 3.16, 3.17, 3.19]}, "guest_Voronoi_volume_A3": 17.2, "largest_move_of_the_host_A": 0.12, "guest_Bader_charge_e": -0.98, "segregation_energy_eV": -0.07}}], "lowest_form": {"segregation_energy_eV": {"r²SCAN": -1.5, "PBEsol": -1.47, "RPBE": -1.26}, "agreement": "The methods agree on the sign. In r²SCAN, PBEsol and RPBE the interface binds the guest. They span 0.24 eV, or 16% of the largest."}, "cohesion": {"method": "The cell is parted between its two materials by 13 Å of vacuum, with a dipole correction, and relaxed. The change in the work of separation is the guest's energy on the faces less that in its lowest form at the interface (Rice and Wang's measure), so a positive one strengthens it and a negative one embrittles it. This is ideal brittle parting, with no plasticity, and it matters only as far as the guest gathers there. r²SCAN relaxed 6 of the potential's forms on the faces. The two materials stay joined at the cell's second interface.", "lab_check": "This sort missed its lab check, of the sign of a guest's effect on adhesion. With the guest in the lowest form that counted on either face, r²SCAN (in some cases r²SCAN+rVV10) had the right sign in 12 of 13 cases where it lowers a measured adhesion, and in 6 of 11 where it raises one (3 of 11 before we found values on oxides' faces unsound, and stopped counting them). With the guest kept on the wire's face those were 9 of 13 and 9 of 11. Most of the measurements are loose, and a bare face can be far more reactive than a real one.", "doubts": ["The bare oxygen-rich face is far more reactive than a real one, and the lowest way of pairing its oxygens wasn't searched for.", "Some of these results are doubtful; see the notes after them."], "with_the_guest_on_the_face_of_the_wire": {"form": "added, in the outermost plane of the face of Mo", "r²SCAN": {"guest_to_neighbours_A": {"Mo": [2.64, 2.64, 2.7, 2.7, 2.7, 2.71, 3.05, 3.05, 3.12, 3.12]}, "largest_move_of_the_host_A": 0.12, "guest_Bader_charge_e": -1.02, "change_in_work_function_eV": 0.04, "segregation_energy_eV": -3.51}, "change_in_work_of_separation_eV_per_guest": {"r²SCAN": -2.01, "PBEsol": -1.87, "RPBE": -1.94}, "at_this_coverage": {"r²SCAN": {"J_m2": -0.27, "percent_of_the_clean_work": -4.5}}, "agreement": "The methods agree on the sign. In r²SCAN, PBEsol and RPBE it lowers the work of this parting, which may not be the easiest. They span 0.14 eV, or 7% of the largest."}, "with_the_guest_on_the_face_of_the_other_material": "No value is given. That parting may be the easier one.", "notes_on_the_results": {"doubts": ["In r²SCAN, PBEsol and RPBE, on the faces, the cell without the guest is magnetic, and the guest can change its moments.", "The clean Mo parts more easily within itself, so this isn't where the joint would break, and its own atoms may also gain by staying on the other face.", "So its faces are metastable, and the value of a guest that disturbs them is unsure by up to about 4.3 eV."]}}, "structure": {"about": "The lowest form at the interface, relaxed in r²SCAN, in Å, from the guest outwards. The interface is normal to z.", "cell": [[-5.457, 7.718, 0.0], [-11.824, -5.145, 0.0], [0.071, -0.825, 23.797]], "atoms": "P 0.00 0.00 0.00; Mo 0.93 1.27 -1.91; Mo -0.90 -1.32 -1.92; Mo -0.91 2.48 0.20; Mo 0.94 -2.48 0.17; Mo 2.75 0.00 0.35; Mo -2.77 -0.05 0.34; Mo -1.84 1.24 -1.94; Mo 1.64 2.47 0.43; Mo 1.86 -1.30 -1.97; Mo -1.62 -2.52 0.38; O 2.25 1.14 2.07; O -2.29 1.62 1.72; O 0.01 -2.60 2.04; O -2.31 -1.24 2.02; O 2.32 -1.66 1.72; O -0.02 2.65 2.10; O -0.54 0.40 3.42; Si -1.13 1.80 2.92; Si 1.30 -2.25 2.93; Mo 0.01 -0.03 -4.19; Mo 3.61 1.29 -1.93; Mo 0.01 3.82 -1.96; Mo -3.59 -1.36 -1.94; Mo 0.01 -3.89 -1.96; Mo -3.65 2.54 0.29; Mo 3.67 -2.60 0.30; O 0.96 -1.42 4.28; Si -0.04 -0.25 4.80; Si 3.15 2.21 2.91; Si -3.05 -2.42 2.87; Mo -0.90 2.53 -4.17; Mo -2.73 -0.04 -4.16; Mo 2.75 -0.04 -4.16; Mo 0.92 -2.60 -4.17; Mo 0.92 4.97 0.10; Mo -4.53 1.26 -1.88; Mo -2.72 3.82 -1.91; Mo 4.54 -1.32 -1.87; Mo 2.75 3.82 -1.92; O 3.49 3.30 1.72; Mo -0.91 -5.02 0.10; O -3.42 -3.44 1.64; Mo -2.73 -3.89 -1.93; O -1.75 2.41 4.28; Mo 4.59 2.47 0.14; Mo 1.83 2.55 -4.17; Mo -1.81 -2.62 -4.17; Mo -4.57 -2.57 0.12; Mo -5.35 -0.21 0.22; Mo 5.37 0.13 0.29; O -2.03 -3.14 3.87; O 2.17 -3.48 3.49; O 2.28 2.91 4.08; O 0.78 0.75 5.76; O -1.28 -0.78 5.70; O 4.46 1.58 3.62; O -4.67 0.62 3.66; O -5.17 2.41 1.81; O 5.19 -2.38 1.80; O -4.32 -1.96 3.74; Mo -3.63 2.53 -4.15; Mo 3.65 -2.61 -4.16; Mo 3.65 5.25 0.40; O 4.95 -0.95 4.00; Mo -3.69 -5.36 0.42; Mo 0.92 1.24 -6.38; O 3.35 0.31 5.64; Si -2.77 3.52 4.83; Mo -0.91 -1.32 -6.39; Si -5.84 1.33 2.81; Mo 0.91 5.11 -4.15; Si -4.77 -0.68 4.62; Mo 4.56 2.53 -4.17; Si 4.67 0.44 4.76; Mo -4.54 -2.60 -4.16; Mo -0.90 -5.18 -4.15; Si 1.93 4.30 4.79; Mo -1.81 1.26 -6.37; O 1.72 5.43 3.65; Mo 1.84 -1.33 -6.38; Mo 6.39 1.22 -1.92; Mo -6.38 -1.29 -1.93; Si 6.00 -1.47 2.88; Si -1.98 -4.50 4.73; O -6.58 0.21 1.88; Mo -5.46 -0.03 -4.15; Mo 5.47 -0.04 -4.16; O 6.61 -0.24 1.99; O 0.58 4.10 5.63; Si 2.12 0.60 6.65; O -1.43 -5.71 3.83; O -3.85 -0.40 5.89; Si -2.46 -0.30 6.69; O -1.08 -4.20 6.03; Mo 0.01 3.83 -6.39; Mo 3.64 1.27 -6.38; Mo -3.64 -1.32 -6.37; Mo 0.01 -3.91 -6.37; O -4.05 2.87 5.59; Mo 3.64 5.12 -4.16; O 3.48 -3.26 5.89; Mo -3.63 -5.19 -4.15; Mo -7.29 1.27 -1.88; Mo 7.29 -1.33 -1.89; O -2.28 1.20 7.23; O 0.88 -2.86 7.20; Mo -2.72 3.83 -6.39; Mo -4.55 1.24 -6.38; Mo 2.72 3.83 -6.40; Mo -2.73 -3.89 -6.38; Si 0.37 -4.29 6.70; O -3.46 -4.94 5.19; Mo 4.57 -1.33 -6.39; O 2.04 -0.61 7.69; Si -0.59 4.33 6.70; O 2.36 1.95 7.51; O 3.11 4.71 5.82; O -6.27 -0.91 5.13; O 5.89 0.79 5.73; O -0.61 3.11 7.75; O -2.58 -1.26 7.98; Mo -0.01 -0.03 -8.59; Si 1.50 -1.95 8.38; Si -1.45 1.92 8.43; O -4.06 -3.24 7.11; Mo -0.86 2.53 -8.62; Mo -2.70 -0.04 -8.62; Mo 2.74 -0.06 -8.62; Si -4.49 -4.61 6.38; Mo 0.88 -2.60 -8.64; Mo 6.38 1.24 -6.39; Mo -6.37 -1.32 -6.39; Mo -1.79 -2.61 -8.56; Mo 1.80 2.56 -8.60; O -0.51 0.81 9.10; O 4.67 3.08 7.30; O 5.13 -2.01 7.52; Si 3.68 2.34 8.36; Si -3.43 -2.55 8.42; O 0.32 -1.64 9.43; Mo -3.62 2.54 -8.58; Si -7.24 -0.72 6.41; Mo 3.67 -2.62 -8.65; Mo -7.27 1.25 -6.40; Mo 7.30 -1.33 -6.41; O -5.17 2.47 7.98; O 2.72 -2.64 9.19; O -6.81 0.54 7.32; O 4.27 1.00 9.02; Mo 4.57 2.51 -8.60; O -2.36 -3.51 9.14; Mo -4.57 -2.60 -8.64; Mo 0.88 5.13 -8.70; Mo 5.44 0.00 -8.60; O -2.40 2.54 9.59; Si -0.07 -0.28 10.20; Mo -5.48 -0.02 -8.64; O 1.61 4.88 9.06; O 7.36 -0.69 7.43; Si -6.06 1.27 8.55; O -5.02 0.31 9.31; Si 6.39 -1.54 8.41; Mo -3.62 -5.19 -8.63; Mo 3.67 5.10 -8.69; O 3.47 3.33 9.60; O -4.64 -2.22 9.45; Mo 1.71 -1.37 -10.70; Mo 0.96 1.19 -10.83; Mo -1.77 1.27 -10.76; Mo -6.38 2.55 -8.63; Mo -0.98 -1.30 -10.91; O 1.18 0.33 11.01; Mo 3.53 1.22 -10.69; Mo -3.61 -1.24 -10.67; O -1.22 -0.70 11.29; Si 3.04 -3.73 10.33; Si 2.36 4.22 10.33; O 6.06 -0.63 9.68; O -1.67 -5.93 9.64; Si 4.94 0.32 10.32; Si -2.21 -4.57 10.32; Mo 0.03 -3.98 -10.81; Si -5.01 -0.92 10.34; Mo -2.70 3.75 -10.67; Mo 2.71 3.66 -10.74; Mo -0.04 3.93 -10.98; Mo -4.56 1.33 -10.69; Mo -2.67 -3.78 -10.75; O 1.54 3.23 11.33; O 4.00 -0.60 11.29; Mo 4.61 -1.28 -11.01; O -3.87 -0.73 11.49; O -1.15 -3.99 11.47; O 1.88 -3.73 11.50; O 4.43 -3.46 11.15; O -3.55 -4.76 11.21; Mo 5.29 3.73 -10.95; Mo 6.54 1.27 -10.85; O 5.62 1.39 11.34; O 3.00 5.31 11.37; O -6.38 -0.98 11.20; Mo 7.19 -1.16 -10.74; Mo -7.29 1.09 -10.98"}, "run_times": ["relaxations with the learned potential PET-MAD, which propose the guest's sites, 3 runs (128 to 203 atoms): 111 to 1,691 s each on 16 vCPUs (AMD EPYC, Intel Xeon).", "r²SCAN relaxation, 4 runs (128 to 129 atoms): 162 to 537 s each on 8 vCPUs (AMD EPYC, Intel Xeon).", "r²SCAN single point, with a search for lower electronic states, in the DFT code, 11 runs (128 to 204 atoms): 38 to 187 s each on one H200.", "r²SCAN single point, with a search for lower electronic states, in the DFT code (128 atoms): 751 s on 16 vCPUs (Intel Xeon).", "PBEsol stresses of the perfect crystal, for its lattice, in the DFT code (1 atoms): 5 s on 16 vCPUs (AMD EPYC).", "PBEsol single point, with a search for lower electronic states, in the DFT code, 5 runs (128 to 204 atoms): 28 to 100 s each on one H200.", "RPBE stresses of the perfect crystal, for its lattice, in the DFT code (1 atoms): 4 s on 16 vCPUs (AMD EPYC).", "RPBE single point, with a search for lower electronic states, in the DFT code, 7 runs (128 to 204 atoms): 21 to 124 s each on one H200.", "r²SCAN relaxation, 10 runs (203 to 204 atoms): 14 to 131 s each on one H200.", "r²SCAN relaxation, 12 runs (203 to 204 atoms): 264 to 938 s each on 16 vCPUs (AMD EPYC, Intel Xeon).", "r²SCAN single point, with a search for lower electronic states, in the DFT code (203 atoms): 56 s on one H100.", "PBEsol single point, with a search for lower electronic states, in the DFT code, 2 runs (203 atoms): 31 to 116 s each on one H100."]}